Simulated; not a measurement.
{"formula": "CeO2", "space_group": "Fm-3m", "property": "relaxed structure and ground state", "method": {"name": "revPBE", "program": "dft", "in_general": "The crystal is relaxed with density functional theory in a plane-wave PAW code, using revPBE, a GGA functional, with spin. DFT starts from a learned potential's guess (PET-MAD or PET-OMat) where that lies near the starting structure, and from the starting structure too where the guess goes far. A few collinear magnetic orders are tried wherever a moment survives, and the relaxation keeps the starting symmetry unless such an order lowers it. All this is at 0 K, for perfectly ordered crystals, without zero-point energy, spin–orbit coupling, a Hubbard U or long-range dispersion forces."}, "structure": {"cell": {"a": 5.494}, "sites": [["Ce", "4a", 0, 0, 0], ["O", "8c", 0.25, 0.25, 0.25]], "relaxed_in": "revPBE", "starting_structure": "a measured one from the Crystallography Open Database", "before_relaxation": {"space_group": "Fm-3m", "cell": {"a": 5.41}, "sites": [["Ce", "4a", 0, 0, 0], ["O", "8c", 0.25, 0.25, 0.25]]}}, "values": {"volume_Å3_per_atom": 13.82, "density_g_per_cm3": 6.89, "formation_energy_eV_per_atom": -3.268, "band_gap_eV": 1.85, "least_direct_gap_eV": 1.93, "magnetic_order": "none"}, "measured": ["Measured at 295 K: a = 5.410 Å (Artini et al., Inorganic Chemistry, 2015; COD 4343161). The relaxed volume is 4.7% larger."], "notes_on_the_results": {"notes": ["Relaxed CeO₂: space group Fm-3m, 3 atoms in the primitive cell, 13.82 Å³ per atom, 6.89 g/cm³", "Neighbours: Ce has 8 O at 2.38 Å [CeO₈ cube]. O has 4 Ce at 2.38 Å. The shortest Ce–Ce distance is 3.88 Å.", "Formation energy: −3.268 eV per atom, from fcc Ce (space group Fm-3m) and O₂ molecules.", "Magnetism: no moments survive from a start with parallel spins.", "Band gap (revPBE): 1.85 eV, indirect, from a point near k = (0.53, 0.53, 0) to L. The least direct gap is 1.93 eV, at a point near k = (0.55, 0.55, 0). Here k is in the reciprocal axes of the conventional cell."]}, "run_times": {"this_calculation": ["revPBE single point, 2 runs (3 atoms): 3 s (1,024 k-points) and 5 s (6×6×6 k-mesh, spin-polarised) on 4 vCPUs (Intel Xeon).", "revPBE relaxation (3 atoms, 6×6×6 k-mesh, 5 steps): 6 s on 4 vCPUs (Intel Xeon).", "revPBE single point with band energies, 2 runs (3 atoms, 6×6×6 k-mesh): 1 s (bands at 22 k-points) and 3 s (bands at 69 k-points) on 4 vCPUs (Intel Xeon).", "Together these used 72 vCPU-seconds."]}}